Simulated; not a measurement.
{"formula": "Pd3In", "space_group": "Pm-3m", "property": "relaxed structure and formation energy", "method": {"name": "r²SCAN", "program": "dft", "known_error": "On alloys and other crystals with few anions or none in our tests, it missed measured formation enthalpies by 0.05 eV per atom and volumes by 1.5% on average."}, "notes": ["A learned potential took the relaxation's first steps, and DFT finished it. No distortion of lower symmetry was looked for, except any that an order of spins or orbitals brings, so the crystal may be unstable against one.", "The hull is built from a list of measured and predicted phases of these elements, in the same method. Most of those were relaxed by a learned potential and then loosely by DFT, which in a few left the potential's cell as it was.", "In our tests the cohesive energies of 22 transition metals missed by 0.4 eV per atom on average, and a compound carries its elements' errors in proportion.", "The states at the Fermi level are averaged over about 0.1 eV.", "The formation energy is relative to fcc Pd (ferromagnetic in r²SCAN, unlike the real metal; the moments lower it by about 10 meV per atom) and tetragonal In.", "A real form can lie above another if it is made at high pressure or temperature. DFT can also misrank two forms, as r²SCAN puts rutile above anatase, and hcp Co above bcc."], "values": {"formation_energy_eV_per_atom": -0.472, "energy_above_hull_meV_per_atom": 30, "cohesive_energy_eV_per_atom": 4.15, "band_gap_eV": 0.0, "states_at_fermi_level_per_eV_per_atom": 0.75, "unenhanced_sommerfeld_coefficient_mJ_per_K2_per_mol_of_atoms": 1.77, "density_g_per_cm3": 11.27, "volume_Å3_per_atom": 15.99, "magnetic_order": "none", "dimensions_of_bonding": 3, "is_polar": false, "nearest_neighbours_Å": {"Pd–In": 2.83, "Pd–Pd": 2.83}, "neighbours": {"Pd": "8 Pd at 2.83 Å and 4 In at 2.83 Å [cuboctahedron]", "In": "12 Pd at 2.83 Å [cuboctahedron]"}, "shortest_distances_of_other_pairs_Å": {"In–In": 4.0}, "lowest_mixture_of_other_formulas": [{"formula": "Pd5In2", "space_group": "Pnma", "share_of_atoms": 0.583, "formation_energy_eV_per_atom": -0.526, "structure_is_by_analogy": true}, {"formula": "Pd4In", "space_group": "I4/m", "share_of_atoms": 0.417, "formation_energy_eV_per_atom": -0.414, "structure_is_from": "our own calculations"}], "energy_above_that_mixture_meV_per_atom": 7}, "measured": ["Measured on Pd3In (I4/mmm): formation enthalpy -212.6 kJ/mol (powder, 320 K, liquid-tin solution calorimetry).", "Measured on Pd3In (I4/mmm): formation enthalpy -212.6 kJ/mol, or -0.5509 eV/atom (powder, 320 K, liquid-tin solution calorimetry)."], "structure": {"cell": {"a": 3.999}, "sites": [["Pd", "3c", 0, 0.5, 0.5], ["In", "1a", 0, 0, 0]], "relaxed_in": "r²SCAN", "before_relaxation": {"source": "a calculated one from the Materials Project", "space_group": "Pm-3m", "cell": {"a": 4.005}, "sites": [["Pd", "3c", 0, 0.5, 0.5], ["In", "1a", 0, 0, 0]]}}, "notes_on_the_results": {"notes": ["The crystal lies 30 meV per atom above another structure of this formula, one from the Materials Project in space group I4/mmm. That structure has a formation energy of −0.503 eV per atom and 16.0 Å³ per atom, and is listed with 8 atoms in its primitive cell. On its own mesh of k-points, that structure's gap is zero in r²SCAN. The Materials Project or the COD lists a sample in that space group.", "The relaxed crystal is itself among the listed phases, one from the Materials Project, and the Materials Project or the COD lists a sample in its space group.", "No lower state came from starting with parallel spins."]}, "run_times": {"relaxation_and_ground_state": ["r²SCAN single point, 4 runs (4 atoms): from 3 s (500 k-points, light settings) to 35 s (500 k-points, spin-polarised, light settings) on 4 vCPUs, summing to 50 s.", "r²SCAN relaxation, 2 runs (4 atoms, 4 steps): 13 s (686 k-points) and 81 s (3,456 k-points) on 4 vCPUs (Intel Xeon).", "r²SCAN single point with band energies (4 atoms, 686 k-points, bands at 140 k-points): 11 s on 4 vCPUs (Intel Xeon).", "Together these used 10 vCPU-minutes."]}}